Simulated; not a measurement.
{"formula": "SrZr(PO4)2", "space_group": "P-1", "property": "point defect", "of": {"defect": "interstitial Sr"}, "method": {"name": "HSE06 supercell at one k-point, with the atoms held where r²SCAN left them after a search in PBEsol, and corrected for its size", "program": "VASP 6.6.1, with our DFT code for the band gap and the permittivities, and pydefect 0.10.1 for the correction"}, "notes": ["Charges from +2 to 0 were calculated, in a supercell of 96 atoms whose images lie 10.8 Å apart. There, at one mean-value k-point, away from Γ, VASP relaxed seven defect structures with PBEsol, and then, with r²SCAN, the best at each charge that the defect held. A relaxation stops, often at its first step in the second functional, once it is predicted to gain under 4 meV more in the first or 8 meV in the second, and that gain is counted. One that runs out of steps may have up to 50 meV left. The size correction (after Kumagai and Oba) uses a static permittivity of 8.6 to 11.8 by axis.", "Only its likeliest places were calculated, so a lower one may have been missed.", "The remaining notes are on the crystal's structure and ground state.", "The gap in r²SCAN is typically 20 to 30% too narrow, by our tests."], "caution": "Some of these results are doubtful; see the notes after them.", "structure": {"cell": {"a": 5.143, "b": 7.753, "c": 7.911, "alpha": 92.6, "beta": 95.97, "gamma": 90.35}, "sites": [["Sr", "2i", 0.1988, 0.0241, 0.2705], ["Zr", "2i", 0.1614, 0.5268, 0.2224], ["P", "2i", 0.2847, 0.2492, 0.872], ["P", "2i", 0.2995, 0.7098, 0.6251], ["O", "2i", 0.0617, 0.6858, 0.7281], ["O", "2i", 0.0878, 0.2574, 0.7091], ["O", "2i", 0.192, 0.4175, 0.9663], ["O", "2i", 0.2387, 0.0872, 0.961], ["O", "2i", 0.2697, 0.5803, 0.4732], ["O", "2i", 0.3105, 0.8971, 0.5778], ["O", "2i", 0.4301, 0.7266, 0.1679], ["O", "2i", 0.4518, 0.3335, 0.2594]], "relaxed_in": "r²SCAN", "starting_structure": "a calculated one from the Materials Project"}, "values": {"stable_charges": null, "transition_levels": null}, "ground_state": {"method": "r²SCAN", "program": "our DFT code", "energy_above_hull_meV_per_atom": 5, "magnetic_order": "none"}, "notes_on_the_results": {"notes": ["VASP then ran HSE06 on three of the defect's structures and on the perfect cell, with the atoms held. Those are the states that were stable in r²SCAN or might become so, and the hybrid hasn't tested any other charge. The valence-band top is the perfect cell's highest level, moved by r²SCAN's step from its k-point to the true top, and the gap of 6.1 eV is HSE06's by our DFT code.", "Its levels in HSE06 aren't settled, since not every run finished soundly.", "Counting from the valence-band top, the study from r²SCAN's energies, in the same gap, has (+2/+1) at 4.88 eV; (+1/0) at 5.87 eV.", "These further numbers aren't settled. By HSE06's own states, at +2 and +1, (+2/+1) lies 1.20 eV below the conduction-band bottom."], "on_the_method": {"known_error": "This sort of defect wasn't checked systematically, but donors' levels deeper than 0.1 eV were 0.3 eV from measured ones on average, and anion vacancies' 0.5 eV."}}, "run_times": {"this_property": ["Our DFT code, r²SCAN single point (24 atoms, 36 k-points): 18 s on 4 vCPUs (Intel Xeon).", "Our DFT code, HSE06 single point with band energies (24 atoms, 16 k-points, bands at 2 k-points): 95 s on 16 vCPUs (AMD EPYC).", "Our DFT code, r²SCAN single point with band energies (24 atoms, 64 k-points, bands at 4 k-points): 11 s on 16 vCPUs (AMD EPYC).", "Our DFT code, r²SCAN DFPT Γ-point phonons, permittivity and Born charges with their ground state (24 atoms, 36 k-points, further k-points of its own for the field's response): 63 s on 16 vCPUs (AMD EPYC).", "pydefect, finite-size charge corrections, 9 runs: 2 to 3 s each on 4 vCPUs (AMD EPYC), summing to 25 s.", "Its runs, timed or not, include those on the perfect crystal, and the semilocal search for the defect's structures."]}}